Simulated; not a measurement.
{"formula": "Y8BiSb5", "space_group": "I-4", "property": "Bader charges", "method": {"name": "r²SCAN+rVV10, with Bader's analysis of the density", "program": "our DFT code", "known_error": "In our tests on over 100 crystals, our DFT code's and VASP's mean charges of an element differed by 0.01 e in the median, and by about 0.3 e at most, in perchlorates, where our DFT code's match a calculation with all the electrons."}, "notes": ["A Bader charge is not an oxidation state: in a salt it's usually smaller, and in an alloy it also counts how the atoms share the space.", "Our own script averages the atoms' charges, and gives any maximum of the density on a bond between two like atoms of a non-metal or metalloid to those atoms.", "Electrons between the atoms, as in an electride, count as an atom's unless the density has a maximum there.", "The values leave out spin–orbit coupling."], "caution": "The crystal's structure or ground state is in some doubt; see the notes after the results.", "structure": {"cell": {"a": 9.224, "c": 9.208}, "sites": [["Y", "8g", 0.0726, 0.3259, 0.947], ["Y", "8g", 0.0731, 0.1786, 0.305], ["Bi", "2a", 0, 0, 0], ["Sb", "2c", 0, 0.5, 0.25], ["Sb", "8g", 0.1259, 0.2494, 0.6261]], "relaxed_in": "r²SCAN+rVV10", "starting_structure": "a calculated one from the Alexandria database"}, "values": {"mean_charges_e": {"Y": 1.48, "Bi": -1.87, "Sb": -2.0}, "mean_basin_volumes_Å3": {"Y": 18.2, "Bi": 41.8, "Sb": 40.9}}, "ground_state": {"method": "r²SCAN+rVV10", "program": "our DFT code", "energy_above_hull_meV_per_atom": 38, "magnetic_order": "ferromagnetic"}, "notes_on_the_results": {"notes": ["The remaining notes are on the crystal's structure and ground state.", "DFT often gives a metal weak moments that the real one lacks, so this one's may not be real."]}, "run_times": {"this_property": ["Our DFT code, r²SCAN+rVV10 single point with Bader charges (14 atoms, 256 k-points, spin-polarised): 2.0 min on 16 vCPUs (AMD EPYC)."]}}